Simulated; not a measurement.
{"property": "core-level binding energies and their shifts (XPS)", "surface": "bare Cu(100)", "species": "What this step leaves on the surface.", "step": "Dissociative adsorption, on bare Cu(100): WCl₅ dissociates at its bond to Cl", "equation": "WCl₅ → WCl₄* + Cl*", "notation": "A star marks what is bound to the surface.", "molecules": ["WCl₅, tungsten pentachloride"], "structure_from": "r²SCAN+rVV10 in our DFT code relaxed it, after a search with a learned potential. In that functional the step's energy is -3.84 eV, where a negative one is downhill. That doesn't show that the step occurs, and the product may have lower forms.", "series": ["Core levels after a step on several surfaces: WCl₅ dissociates at its bond to Cl, changing the surface", "Core levels after a step on bare Cu(100): MCl₅ dissociates at its bond to Cl, changing the central atom M"], "slab": "The slab was cut from the bulk crystal, with 4 atomic layers. The lowest 2 are held at the bulk's places. Here its cell has 64 Cu, W and 5 Cl in all, on 1.01 nm², which makes 0.99 of the added species per nm².", "definition": "A binding energy is the energy that takes one electron out of that atom's core shell, with the other electrons relaxed and the nuclei held, as in the main line of an X-ray photoelectron spectrum (XPS). It counts from the Fermi level. For a shift from a gas, the clean face's work function is added. A shift is this line less the other, so that a positive one is a higher binding energy. Its initial-state part is the change in the depth of the shell's Kohn–Sham level without a hole, and its final-state part is the rest, which is negative where the hole is better screened. Satellites, multiplets and vibrations are left out.", "method": "Plane-wave PAW DFT in VASP 6.6.1, in r²SCAN, RPBE and PBEsol, all on that one structure, with a cutoff of 450 eV, real-space projectors, Gaussian smearing of 0.15 eV, a shifted 4×4 mesh, and the Coulomb kernel cut off across the vacuum. The PAW files are Cu, W_sv_GW and Cl_GW. Each energy is the difference of two self-consistent total energies, with and without the hole (ΔSCF). The hole is spherical and has no spin, and the rest of the core is frozen. The runs are spin-polarised, with a free moment. The electron goes to the Fermi level. Our own classical correction, for a charge and its mirror image with the calculated dipole, takes out the repulsion of the hole's periodic images. Where a run lost the species' moment, it was started again with a moment held at first and then freed, and the lower state is used, unless that start failed or strongly magnetised the slab. Charges are Bader's, from critic2, and count the hole's own. They're only a rough guide to a shift, since a hole makes its atom's basin swell, and the border between two atoms of one element moves easily. So a species' gain of Bader electrons overstates what the hole draws from the slab, most of all where its atom is bonded to the surface. A bond here is a distance within about 0.4 Å of the sum of two covalent radii.", "scale": "The calculation gives only differences, so each functional is made to match one measured line of each element, which no shift depends on: W 4f7/2 at 31.4 eV from the Fermi level in tungsten (as given by the X-Ray Data Booklet); Cl 2p3/2 at 207.39 eV in HCl gas (as given by Beach, 1985); Cu 2p3/2 at 932.7 eV from the Fermi level in copper (as given by the X-Ray Data Booklet).", "known_errors": "Our lab check was on faces of metals, clean and with atoms or small molecules. r²SCAN missed 19 measured shifts of the substrate's own top atoms by 0.07 eV on average, or 20% of their mean size (RPBE by 0.06 eV and PBEsol by 0.06 eV), and by 0.1 at most, and had the right sign in 15 of the 15 of 0.2 eV or more. It missed 34 binding energies by 0.20 eV on average, or 0.05% (RPBE by 0.26 eV and PBEsol by 0.27 eV), and by 0.7 at most. In a change of those from one species or surface to another it missed by 0.29 eV, or 23% of the changes' mean size. That met our own marks. It had no case like this one, with such a species on this sort of substrate, so these values' errors may be larger. A transition metal's own line in a compound is less sure: r²SCAN missed 6 measured shifts of Ti, Cr, Fe and Co between gases by 0.45 eV on average, or 18% (HSE06 by 0.30 eV). The scale of W is set in a metallic crystal, and carries over to other materials less well. On such scales r²SCAN's binding energies of gases were off from measurements by -0.1 to +0.1 eV for Sn, -1.2 to -0.3 eV for Ti, -1.1 to -0.3 eV for Cr, +0.3 to +0.4 eV for Fe and +0.2 to +0.9 eV for Co (at most 0.3%), and no other element was tested. A distance between such a line and another element's has that error too, and shifts between like compounds should be surer. On the molecules by which we chose the PAW files, r²SCAN's shifts differed on average from those of all-electron PySCF, whose whole core relaxes, by 0.07 eV for W (1%; 4 molecules; 0.03 eV in the final-state part alone), 0.09 eV for Cl (3%; 7 molecules; 0.03 eV in the final-state part alone) and 0.09 eV for Cu (16%; 3 molecules; 0.10 eV in the final-state part alone). In tests on Al, Cu or Ru, a line moved by 0.02 eV on average and 0.07 at most with the holes twice as far apart, at the same coverage (6 holes, in PBEsol); by 0.01 eV on average and 0.02 at most with a finer k-mesh (6 holes, in PBEsol); by 0.04 eV on average and 0.14 at most with a cutoff of 600 eV and exact projectors (6 holes, in r²SCAN). At the top of a tall species the holes' distance moved one by 0.11 eV. No thicker slab of a metal was tested. No shift of a surface species from a free molecule was checked against measurements, and such a one also has the error of the face's vacuum level. The lines are for this coverage, and include the field of the species in the other cells. In three PBEsol tests outside metals, a quarter of the coverage moved a line by 0.14 to 0.37 eV, or 14 to 27% of the species' change to the vacuum level. A line also depends on its structure: bonds 0.02 Å shorter moved one molecule's Hf 4f by 0.22 eV.", "substrate": {"about": "Its own lines are of a hole in a supercell of 64 atoms of the bulk crystal, at the slab's calculated lattice. The scales' crystals have lattices of their own, so even a pure metal's line can differ a little from the one that sets its scale.", "binding_energy_eV": {"Cu 2p3/2": {"r²SCAN": 932.8, "RPBE": 932.81, "PBEsol": 932.81}}, "clean_face's_work_function_eV": {"r²SCAN": 4.59, "RPBE": 4.37, "PBEsol": 4.68}, "work_function_with_the_species_in_r²SCAN_eV": 5.02}, "lines": [{"line": "W 4f7/2", "atom": "W1", "which_is": "W in Cl4W, bonded to 4 Cl, and to 3 Cu of the surface", "atoms_like_it_with_itself": 1, "bond_lengths_ang": {"Cl": [2.39, 2.39, 2.39, 2.39], "surface Cu": [2.31, 3.09, 3.09]}, "height_over_the_clean_face's_outermost_heavy_atom_ang": 2.0, "doubt": "The atom has a moment, so its measured line is split by the hole's spin, and this is only about the mean of those parts.", "binding_energy_eV": {"r²SCAN": 31.69, "RPBE": 31.73, "PBEsol": 31.77}, "shifts": [{"from": "free WF6's W bonded to 6 F", "eV": {"r²SCAN": -9.6, "RPBE": -9.07, "PBEsol": -8.73}, "initial-state_part_in_r²SCAN_eV": -5.2, "final-state_part_in_r²SCAN_eV": -4.4}], "in_r²SCAN": {"bader_charge_without_and_with_the_hole_e": [1.46, 1.12], "species'_gain_of_bader_electrons_with_the_hole": 1.15, "moment_without_and_with_the_hole_muB": [1.5, 1.82], "correction_for_the_hole's_images_already_included_eV": 0.0}}, {"line": "Cl 2p3/2", "atom": "Cl2", "which_is": "Cl, bonded to 4 Cu of the surface", "atoms_like_it_with_itself": 1, "bond_lengths_ang": {"surface Cu": [2.44, 2.44, 2.45, 2.45]}, "height_over_the_clean_face's_outermost_heavy_atom_ang": 1.7, "binding_energy_eV": {"r²SCAN": 198.66, "RPBE": 198.7, "PBEsol": 198.72}, "shifts": [{"from": "free HCl's Cl bonded to H", "eV": {"r²SCAN": -4.14, "RPBE": -4.31, "PBEsol": -3.99}, "initial-state_part_in_r²SCAN_eV": 0.25, "final-state_part_in_r²SCAN_eV": -4.39}], "in_r²SCAN": {"bader_charge_without_and_with_the_hole_e": [-0.55, -0.04], "species'_gain_of_bader_electrons_with_the_hole": 0.55, "correction_for_the_hole's_images_already_included_eV": -0.01}}, {"line": "Cl 2p3/2", "atom": "Cl3", "which_is": "Cl in Cl4W, bonded to W, and to Cu of the surface", "atoms_like_it_with_itself": 4, "bond_lengths_ang": {"W": [2.39], "surface Cu": [2.33]}, "height_over_the_clean_face's_outermost_heavy_atom_ang": 2.5, "binding_energy_eV": {"r²SCAN": 198.56, "RPBE": 198.64, "PBEsol": 198.67}, "shifts": [{"from": "free HCl's Cl bonded to H", "eV": {"r²SCAN": -4.25, "RPBE": -4.38, "PBEsol": -4.04}, "initial-state_part_in_r²SCAN_eV": -0.14, "final-state_part_in_r²SCAN_eV": -4.11}], "in_r²SCAN": {"bader_charge_without_and_with_the_hole_e": [-0.57, -0.03], "species'_gain_of_bader_electrons_with_the_hole": 0.71, "correction_for_the_hole's_images_already_included_eV": -0.02}}, {"line": "Cu 2p3/2", "atom": "Cu4", "which_is": "surface Cu bonded to 8 Cu, and to Cl and W of the species", "atoms_like_it_with_itself": 2, "bond_lengths_ang": {"Cu": "2.51 to 2.59", "species Cl": [2.33], "species W": [3.09]}, "height_over_the_clean_face's_outermost_heavy_atom_ang": 0.1, "binding_energy_eV": {"r²SCAN": 932.49, "RPBE": 932.5, "PBEsol": 932.52}, "shifts": [{"from": "the substrate's own line", "eV": {"r²SCAN": -0.31, "RPBE": -0.31, "PBEsol": -0.29}, "initial-state_part_in_r²SCAN_eV": -0.43, "final-state_part_in_r²SCAN_eV": 0.12}], "in_r²SCAN": {"bader_charge_without_and_with_the_hole_e": [0.17, 0.67], "correction_for_the_hole's_images_already_included_eV": 0.0}}, {"line": "Cu 2p3/2", "atom": "Cu5", "which_is": "surface Cu bonded to 8 Cu, and to Cl of the species", "atoms_like_it_with_itself": 6, "bond_lengths_ang": {"Cu": "2.46 to 2.58", "species Cl": [2.45]}, "height_over_the_clean_face's_outermost_heavy_atom_ang": 0.0, "binding_energy_eV": {"r²SCAN": 932.53, "RPBE": 932.52, "PBEsol": 932.52}, "shifts": [{"from": "the substrate's own line", "eV": {"r²SCAN": -0.27, "RPBE": -0.29, "PBEsol": -0.29}, "initial-state_part_in_r²SCAN_eV": -0.6, "final-state_part_in_r²SCAN_eV": 0.33}], "in_r²SCAN": {"bader_charge_without_and_with_the_hole_e": [0.13, 0.61], "range_of_the_like_atoms'_initial-state_shifts_from_this_one_eV": [-0.1, 0.13], "correction_for_the_hole's_images_already_included_eV": 0.0}}, {"line": "Cu 2p3/2", "atom": "Cu6", "which_is": "surface Cu bonded to 9 Cu, and to W of the species", "atoms_like_it_with_itself": 1, "bond_lengths_ang": {"Cu": "2.35 to 3.24", "species W": [2.31]}, "height_over_the_clean_face's_outermost_heavy_atom_ang": -0.3, "binding_energy_eV": {"r²SCAN": 933.13, "RPBE": 933.13, "PBEsol": 933.12}, "shifts": [{"from": "the substrate's own line", "eV": {"r²SCAN": 0.32, "RPBE": 0.32, "PBEsol": 0.31}, "initial-state_part_in_r²SCAN_eV": 0.69, "final-state_part_in_r²SCAN_eV": -0.37}], "in_r²SCAN": {"bader_charge_without_and_with_the_hole_e": [-0.26, 0.22], "correction_for_the_hole's_images_already_included_eV": 0.0}}], "agreement_of_the_functionals": {"shifts_whose_sign_they_agree_on": 6, "shifts_whose_sign_they_disagree_on": 0, "their_mean_span": "0.26 eV, or 8% of the shifts' mean size"}, "clean_face's_top_atoms'_binding_energies_in_r²SCAN_eV": ["Cu bonded to 8 Cu, 0.0 Å deep: 932.43", "Cu bonded to 12 Cu, 1.7 Å deep: 932.76"], "structure": {"about": "In Å, with z along the outward normal. The atoms with lines are numbered, and the rest of the species and the slab's nearest atoms follow.", "cell_ang": [[10.07, 0.0, 0.0], [0.0, 10.07, 0.0], [0.0, 0.0, 18.0]], "atoms": ["W1 0.00 0.00 0.00", "Cl2 3.78 -3.78 -0.33", "Cl3 2.35 0.00 0.44", "Cu4 -0.04 -2.45 -1.89", "Cu5 5.04 -2.47 -1.97", "Cu6 -0.03 0.02 -2.31", "Cl 0.00 -2.35 0.44", "Cl 0.00 2.35 0.45", "Cl -2.35 0.00 0.45", "Cu 2.45 0.04 -1.89", "Cu -2.50 0.02 -1.88", "Cu -0.02 2.50 -1.88", "Cu -1.32 1.32 -3.78", "Cu 1.29 -1.29 -3.77", "Cu 1.27 1.32 -3.79", "Cu -1.32 -1.27 -3.79", "Cu 2.49 -2.50 -1.97", "Cu 5.05 -5.05 -1.98", "Cu 2.47 -5.04 -1.97", "Cu 6.26 -1.23 -3.72", "Cu 7.52 -2.53 -2.02", "Cu 3.75 -1.23 -3.72", "Cu 6.26 -3.75 -3.75", "Cu 5.01 0.04 -2.02", "Cu 3.75 -3.75 -3.78", "Cu -0.04 -5.01 -2.02", "Cu 1.23 -3.75 -3.72", "Cu -1.26 -3.74 -3.75", "Cu -0.02 0.02 -5.55", "Cu 2.53 -7.52 -2.02", "Cu -2.57 -7.50 -2.02", "Cu -2.53 -5.01 -2.04", "Cu 5.01 -2.50 -5.55"]}, "run_times": ["the ground state of a slab in VASP, in PBEsol and then RPBE and then r²SCAN (70 atoms): 10,542 s on 16 vCPUs (AMD EPYC).", "the ground state of a slab in VASP, in r²SCAN and then RPBE and then PBEsol (70 atoms): 4,811 s on 16 vCPUs (Intel Xeon).", "a core hole of a slab in VASP, in PBEsol and then RPBE and then r²SCAN, 6 runs (70 atoms): 4,852 to 8,650 s each on 16 vCPUs (AMD EPYC, Intel Xeon)."]}